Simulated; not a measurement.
{"stack_from_the_bottom_up": "Ru(0001) | about 12 H atoms per nm² | Ru(0001)", "subject": "The electrical resistance and the adhesion of a join that holds foreign atoms, such as an etch, a precursor or the air leaves, as at the floor of a via in a chip's wiring.", "series": ["Conductors on both sides of about 12 H atoms per nm² (what changes is the conductor)", "H between two crystals of Ru(0001) (what changes is its amount)", "About 12 foreign atoms per nm² between two crystals of Ru(0001) (what changes is their element)"], "method": {"structure": "Plane-wave PAW r²SCAN in our DFT code, at 0 K, with a smooth cutoff centred on 510 eV and no spin–orbit coupling. The slab has 97 atoms and 57 Å², with vacuum beyond it and a dipole correction. Its crystals share one plane lattice, at which each bulk was relaxed along the normal. Each lead's outer planes keep that bulk's spacing, and the upper ones move as one block. The rest was relaxed with 12 k-points in the plane and 0.2 eV of Gaussian smearing, without spin.", "search": "The learned potentials PET-MAD-XS and PET-MAD proposed forms, in 720 relaxations and short anneals. Those varied each crystal's translation and twin, the foreign atoms' places, and the number of each lead's atoms at its face (by whole formula units), which come from or go to its bulk. 4 of 4 independent searches ended within 0.01 J/m² of PET-MAD's lowest. r²SCAN relaxed 12 forms, and the lowest that kept both leads' crystals whole is given. The faces, their orientation and the repeat were chosen, and the foreign atoms were kept at the join and from forming a gas's molecules, so their loss wasn't tried.", "resistance": "Landauer transmission at zero bias between two semi-infinite perfect crystals, from plane-wave PAW DFT in our DFT code, in r²SCAN, PBEsol and LAK (the meta-GGA of Lebeda, Aschebrock and Kümmel), all on one structure. The junction's potential comes from a slab of 196 atoms, with about 15 Å or more of each crystal, k-points that span 38 Å or more, a Gaussian smearing of 0.1 eV and no search for lower electronic states. Each crystal's potential comes from a bulk run of its own. The plane waves fade out smoothly around 510 eV in r²SCAN, 480 eV in PBEsol and 570 eV in LAK. The conductance per area, G, is averaged over the electrons' energies at 300 K, with the atoms at rest, and is summed over 100 inequivalent k-points in r²SCAN, on a fixed mesh of 14×14. With G₁ and G₂ the perfect crystals' ballistic conductances, the specific resistance is 1/G − (1/G₁ + 1/G₂)/2, a formula that takes the arriving electrons' directions to be randomised. 1 fΩ m² is 10⁻¹⁵ Ω m².", "adhesion": "The work of separation is the least that was found for a cut at the join, with the foreign atoms free to take any place on either face, so a fast crack may need more. The leads' atoms only relax after each such move, though that can rebuild a face. None comes from or goes to the bulk on parting, so the faces keep any vacancies of the join. The potentials relaxed 1,169 partings, and r²SCAN their best 6. Those came from two independent searches, whose works agreed within 0.01 J/m². They tried other places for the foreign atoms only in cuts that ran among them or within about a plane of the nearest, though then from any depth, and only relaxed the other cuts. Each half keeps the stack's plane lattice, and was shaken and relaxed by r²SCAN, with no other search for reconstructions. The energies are single points with 28 k-points and 0.15 eV of smearing, extrapolated to none, each with a search for lower electronic states, which tries other magnetic orders in r²SCAN only. PBEsol and RPBE use r²SCAN's structures, scaled evenly to their own mean volume of the two leads."}, "checks_and_errors": {"resistance": "This method missed its lab check. On sharp joins of 27 pairs of elemental metals, the main method differed from the resistances measured in cold, mostly sputtered multilayers by a factor of 1.8 on average, with 16 too high, and several off by over threefold. A magnet counted by a quarter of the sum of its two spins' resistances. Without the 4 pairs that mix most in those samples the mean factor was 1.6. Where two pairs' measurements differ by over 75%, it ordered them rightly 83% of the time. Through a layer of h-BN it was many orders of magnitude under the one measurement, whose transferred sheet may not have been in clean contact. We found no usable measurement for a conducting liner, a residue or a compound's join. As a second code, SIESTA with TBtrans repeated 88 of our smaller junctions in PBEsol, on the same structures and by the same formula. Of those, 53 had a liner or residue, and 81 were drawn at random. It gave no result on 2 more. It hadn't finished 2 more. Our DFT code's whole resistance differed from SIESTA's by a median 1.9%, and by at most 17%.", "adhesion": "Works of adhesion missed our lab check, on 12 similar pairs, nearly all with Cu. Clean cells at 0 K differed from the measurements, most of which were made hot, by 99% of their size on average (10 too high).", "our_tests_of_these_stacks": "In 12 stacks, longer leads with refined k-points moved the resistance by under 4%, but by 9% through graphene. In eight, denser k-points moved the work by under 1%. The structure is far less sure. Nearly tied forms have differed twofold in resistance. In ten such joins a repeat of 1.6 to 2 times the area, with nearly the same amount, changed the resistance by a median 11% and by up to 33%. It changed the work by a median 11% and by up to 43%, except that the weakest join's doubled. Those changes include any misses of the searches. In 12 drawn at random, a search of twice the effort from another seed ended over 0.01 J/m² lower twice and higher twice, by up to 0.09 J/m² (about 4% of a typical work). ", "limits": "A join with foreign atoms is in the lowest form that was found with the conductors' faces free to rearrange, and not as a process would leave it. Leads of one conductor are aligned or twinned, so their clean join has no ordinary grain boundary and little or no resistance, whereas two conductors' has its own. The repeat is too small for wide islands. Semilocal functionals can make an oxide or a halide conduct too well."}, "layers_in_r²SCAN": {"lower Ru": {"crystal": "hcp", "surface_cells": 9, "principal_strains_in_the_plane_percent": [0.0, 0.0], "strain_along_the_normal_percent": 0.0}, "H": {"atoms": {"H": 7}, "atoms_per_nm2": 12.3, "range_of_their_heights_A": 4.37}, "upper Ru": {"crystal": "hcp", "surface_cells": 9, "principal_strains_in_the_plane_percent": [0.0, 0.0], "strain_along_the_normal_percent": 0.0, "least_angle_between_its_closest_rows_and_those_of_the_crystal_below_deg": 0}, "the_conductor's_atoms_at_the_join_beyond_two_perfect_faces": 0}, "resistance": {"by_method": {"r²SCAN": {"specific_resistance_fOhm_m2": 0.112, "conductance_per_fOhm_m2": 1.426, "perfect_crystal's_ballistic_conductance_per_fOhm_m2": 1.7, "percent_of_channels_reflected": 16.0, "change_in_the_resistance_on_every_other_k_point_percent": -1.5}, "PBEsol": {"specific_resistance_fOhm_m2": 0.112, "conductance_per_fOhm_m2": 1.421, "perfect_crystal's_ballistic_conductance_per_fOhm_m2": 1.69, "percent_of_channels_reflected": 15.9, "change_in_the_resistance_on_every_other_k_point_percent": 0.4}, "LAK": {"specific_resistance_fOhm_m2": 0.114, "conductance_per_fOhm_m2": 1.429, "perfect_crystal's_ballistic_conductance_per_fOhm_m2": 1.71, "percent_of_channels_reflected": 16.3, "change_in_the_resistance_on_every_other_k_point_percent": -5.5}}, "range_across_methods_as_percent_of_their_mean": 2.2, "what_it_adds_to_a_via_of_10_by_10_nm_in_r²SCAN_ohm": 1.12}, "adhesion": {"the weakest cut": {"work_of_separation_J_m2": {"r²SCAN": 3.77, "PBEsol": 4.24, "RPBE": 3.09}, "H_atoms_on_each_half": {"lower": 4, "upper": 3}, "outer_layers_of_each_relaxed_half_ending_at_its_face": {"lower": "9 Ru / 9 Ru / 4 H", "upper": "9 Ru / 9 Ru / 3 H"}, "work_functions_of_the_parted_faces_in_r²SCAN_eV": {"lower half": 5.1, "upper half": 5.05}}}, "other_low_forms": [{"r²SCAN_energy_over_the_given_form_J_m2": 0.011, "r²SCAN_specific_resistance_fOhm_m2": 0.134}, {"r²SCAN_energy_over_the_given_form_J_m2": 0.017, "r²SCAN_specific_resistance_fOhm_m2": 0.111}], "with_copper_for_comparison": {"Cu(111) | about 12 H atoms per nm² | Cu(111)": {"specific_resistance_fOhm_m2": {"r²SCAN": 0.268, "PBEsol": 0.244, "LAK": 0.289}, "work_of_separation_J_m2": {"r²SCAN": 1.81, "PBEsol": 2.08, "RPBE": 1.16}}}, "bonds_and_charges_in_r²SCAN": {"H": {"its_atoms": {"H": {"atoms": 7, "mean_bader_charge_e": -0.23}}, "their_neighbours": {"H-H": {"shortest_A": 2.69}, "H-Ru": {"shortest_A": 1.91, "within_2.11_A": {"for_each_atom": 6.0, "mean_A": 1.93}}}, "the_leads'_atoms_within_its_range_of_heights": {"Ru": {"atoms": 18, "mean_bader_charge_e": 0.05}}, "the_leads'_atoms_that_it_touches_beyond_that_range": {"Ru": {"atoms": 14, "mean_bader_charge_e": 0.03}}}, "the leads' deeper relaxed planes": {"lower Ru": {"Ru": {"atoms": 12, "mean_bader_charge_e": 0.0}}, "upper Ru": {"Ru": {"atoms": 10, "mean_bader_charge_e": 0.01}}}, "net_bader_charge_e_per_nm2": {"H": -2.8}}, "notes": ["From the bottom up, the repeat's layers of atoms around the H are 9 Ru / 9 Ru / 2 H / 9 Ru / 1 H / 9 Ru / 4 H / 9 Ru / 9 Ru, with 2.1, 1.1, 1.1, 1.1, 1.1, 1.1, 1.1 and 2.1 Å between their mean heights. The plane there that the fewest bonds between the leads' atoms cross has 95% as many as in the lower crystal, counting a bond as fading from 2.72 to 3.04 Å."], "structure": {"about": "The relaxed slab. Its first 18 atoms and its next 18 are perfect crystal, which the lower and the upper lead continue.", "cell_A": [[8.113, 0.0, 0.0], [-4.0565, 7.0261, 0.0], [0.0, 0.0, 33.0]], "atoms_A": [["Ru", 0.0, 0.0, 8.631], ["Ru", -1.352, 2.342, 8.631], ["Ru", -2.704, 4.684, 8.631], ["Ru", 2.704, 0.0, 8.631], ["Ru", 1.352, 2.342, 8.631], ["Ru", 0.0, 4.684, 8.631], ["Ru", 5.409, 0.0, 8.631], ["Ru", 4.057, 2.342, 8.631], ["Ru", 2.704, 4.684, 8.631], ["Ru", -2.704, 6.245, 6.5], ["Ru", 0.0, 1.561, 6.5], ["Ru", -1.352, 3.903, 6.5], ["Ru", 0.0, 6.245, 6.5], ["Ru", 2.704, 1.561, 6.5], ["Ru", 1.352, 3.903, 6.5], ["Ru", 2.704, 6.245, 6.5], ["Ru", 5.409, 1.561, 6.5], ["Ru", 4.057, 3.903, 6.5], ["Ru", 0.0, 6.244, 23.686], ["Ru", 2.704, 1.56, 23.686], ["Ru", 1.352, 3.902, 23.686], ["Ru", 2.704, 6.244, 23.686], ["Ru", 5.409, 1.56, 23.686], ["Ru", 4.056, 3.902, 23.686], ["Ru", -2.704, 6.244, 23.686], ["Ru", 0.0, 1.56, 23.686], ["Ru", -1.352, 3.902, 23.686], ["Ru", 2.704, -0.001, 25.817], ["Ru", 1.352, 2.341, 25.817], ["Ru", 0.0, 4.683, 25.817], ["Ru", 5.409, -0.001, 25.817], ["Ru", 4.056, 2.341, 25.817], ["Ru", 2.704, 4.683, 25.817], ["Ru", 0.0, -0.001, 25.817], ["Ru", -1.352, 2.341, 25.817], ["Ru", -2.704, 4.683, 25.817], ["Ru", -2.686, 6.262, 15.081], ["Ru", -0.001, 1.538, 15.039], ["Ru", -1.365, 3.911, 15.032], ["Ru", 0.004, 6.226, 15.082], ["Ru", 2.685, 1.566, 15.077], ["Ru", 1.367, 3.913, 15.035], ["Ru", 2.682, 6.261, 15.086], ["Ru", 5.429, 1.563, 15.08], ["Ru", 4.053, 3.88, 15.077], ["Ru", 0.0, 0.029, 12.886], ["Ru", -1.348, 2.344, 12.908], ["Ru", -2.681, 4.672, 12.884], ["Ru", -1.369, 7.017, 12.882], ["Ru", 1.348, 2.344, 12.91], ["Ru", 0.001, 4.682, 12.907], ["Ru", 1.369, 7.017, 12.882], ["Ru", 4.056, 2.362, 12.884], ["Ru", 2.679, 4.672, 12.885], ["Ru", -2.702, 6.247, 10.748], ["Ru", 0.0, 1.565, 10.749], ["Ru", -1.349, 3.902, 10.75], ["Ru", 0.0, 6.242, 10.747], ["Ru", 2.701, 1.563, 10.749], ["Ru", 1.349, 3.901, 10.749], ["Ru", 2.702, 6.247, 10.747], ["Ru", 5.412, 1.563, 10.748], ["Ru", 4.056, 3.901, 10.748], ["Ru", 2.711, 0.021, 17.203], ["Ru", 1.35, 2.311, 17.232], ["Ru", 0.027, 4.706, 17.225], ["Ru", 5.41, -0.001, 17.223], ["Ru", 4.058, 2.306, 17.184], ["Ru", 2.678, 4.704, 17.183], ["Ru", -0.006, 0.025, 17.207], ["Ru", 6.762, 2.302, 17.229], ["Ru", -2.701, 4.689, 17.159], ["Ru", 0.025, 6.26, 19.417], ["Ru", 2.699, 1.533, 19.424], ["Ru", 1.331, 3.909, 19.426], ["Ru", 2.681, 6.264, 19.419], ["Ru", 5.414, 1.526, 19.42], ["Ru", 4.049, 3.898, 19.472], ["Ru", -2.706, 6.279, 19.446], ["Ru", -0.001, 1.553, 19.403], ["Ru", -1.322, 3.883, 19.447], ["Ru", 2.706, 0.003, 21.57], ["Ru", 1.347, 2.337, 21.567], ["Ru", 0.005, 4.681, 21.571], ["Ru", 5.409, -0.001, 21.569], ["Ru", 4.056, 2.332, 21.572], ["Ru", 2.698, 4.685, 21.573], ["Ru", -0.003, 0.005, 21.57], ["Ru", -1.347, 2.334, 21.57], ["Ru", -2.702, 4.684, 21.576], ["H", -1.36, 5.461, 18.34], ["H", 4.055, 5.466, 13.966], ["H", 5.405, 3.13, 18.332], ["H", 2.71, 3.129, 18.325], ["H", -0.005, 3.131, 16.144], ["H", 4.059, 5.459, 18.321], ["H", 4.057, 0.781, 13.967]]}, "run_times": ["r²SCAN relaxation of a bulk crystal, in our DFT code (2 atoms): 8 s on 8 vCPUs (AMD EPYC).", "r²SCAN relaxation of the bulk crystals on their common plane lattice, in our DFT code (2 atoms): 16 s on 8 vCPUs (AMD EPYC).", "search for the stack's forms with the learned potentials PET-MAD-XS and PET-MAD, 4 runs (97 atoms): 1,025 to 1,367 s each on 16 vCPUs (AMD EPYC).", "r²SCAN relaxation of the stack, in our DFT code, 12 runs (97 atoms): 247 to 953 s each on 16 vCPUs (AMD EPYC, Intel Xeon).", "r²SCAN single point, in our DFT code, 5 runs (40 to 97 atoms): 545 to 1,531 s each on 16 vCPUs (AMD EPYC, Intel Xeon).", "search for the weakest cut with the learned potentials PET-MAD-XS and PET-MAD, 2 runs (97 atoms): 284 to 335 s each on 16 vCPUs (AMD EPYC).", "r²SCAN relaxation of one of the parted halves, in our DFT code, 12 runs (39 to 58 atoms): 47 to 212 s each on 16 vCPUs (AMD EPYC, Intel Xeon).", "PBEsol relaxation of a bulk crystal, in our DFT code (2 atoms): 10 s on 8 vCPUs (AMD EPYC).", "PBEsol single point, in our DFT code, 3 runs (40 to 97 atoms): 246 to 2,026 s each on 16 vCPUs (AMD EPYC, Intel Xeon).", "RPBE relaxation of a bulk crystal, in our DFT code (2 atoms): 10 s on 8 vCPUs (AMD EPYC).", "RPBE single point, in our DFT code, 3 runs (40 to 97 atoms): 239 to 1,075 s each on 16 vCPUs (AMD EPYC, Intel Xeon).", "r²SCAN transmission in our DFT code, 4 runs (196 atoms): 104 to 362 s each on one H100.", "PBEsol transmission in our DFT code (196 atoms): 104 s on one H100.", "LAK transmission in our DFT code (196 atoms): 134 s on one H100."]}